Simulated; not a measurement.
{"formula": "EuNb2V2O11", "space_group": "R-3m", "property": "relaxed structure and formation energy", "method": {"name": "r²SCAN", "program": "dft", "known_error": "On oxides and halides in our tests, it missed measured formation enthalpies by 0.07 eV per atom and volumes by 1% on average. Its competing phases and elements may have used any of our builds. Put on one zero, their energies agreed within 0.13 meV per atom in nine of ten, but about one magnetic run in fifty ended in another state."}, "notes": ["A learned potential took the relaxation's first steps, and DFT finished it. No distortion of lower symmetry was looked for, except any that an order of spins or orbitals brings, so the crystal may be unstable against one.", "The hull is built from a list of measured and predicted phases of these elements, in the same method. Most of those were relaxed by a learned potential and then loosely by DFT, which in a few left the potential's cell as it was.", "In our tests the cohesive energies of 22 transition metals missed by 0.4 eV per atom on average, and a compound carries its elements' errors in proportion.", "The states at the Fermi level are averaged over about 0.1 eV.", "A label such as O1 counts that element's sites, in the structure's order.", "Our list of phases has no other structure of this formula, so none was compared.", "r²SCAN can make the volume of a compound of divalent Eu 5% too small.", "r²SCAN can choose the wrong magnetic order in a metal."], "caution": "Some of these results are doubtful; see the notes after them.", "structure": {"cell": {"a": 5.548, "c": 26.564}, "sites": [["Eu", "3a", 0, 0, 0], ["Nb", "6c", 0, 0, 0.1286], ["V", "6c", 0, 0, 0.3905], ["O", "6c", 0, 0, 0.3289], ["O", "9d", 0.5, 0, 0.5], ["O", "18h", 0.1603, 0.8397, 0.0764]], "relaxed_in": "r²SCAN", "before_relaxation": {"source": "a guess, made by putting other elements into another crystal's structure, and relaxing or resizing it with learned potentials", "space_group": "R-3m", "cell": {"a": 5.585, "c": 26.487}, "sites": [["Eu", "3a", 0, 0, 0], ["Nb", "6c", 0, 0, 0.128], ["V", "6c", 0, 0, 0.389], ["O", "6c", 0, 0, 0.3268], ["O", "9d", 0.5, 0, 0.5], ["O", "18h", 0.1603, 0.8397, 0.0749]]}}, "values": {"formation_energy_eV_per_atom": -2.858, "energy_above_hull_meV_per_atom": 19, "cohesive_energy_eV_per_atom": 6.34, "band_gap_eV": 0.0, "states_at_fermi_level_per_eV_per_atom": 0.49, "unenhanced_sommerfeld_coefficient_mJ_per_K2_per_mol_of_atoms": 1.16, "density_g_per_cm3": 4.33, "volume_Å3_per_atom": 14.75, "magnetic_order": "ferromagnetic", "kind_of_order_is_decided_in_this_method": false, "net_moment_μB_per_formula_unit": 6.93, "dimensions_of_bonding": 3, "is_polar": false, "nearest_neighbours_Å": {"V–O": 1.63, "Nb–O": 1.89, "Eu–O": 2.55}, "neighbours": {"Eu": "12 O (6 at 2.55 and 6 at 3.21 Å)", "Nb": "6 O (3 at 1.89 and 3 at 2.07 Å) [NbO₆ octahedron, angles 80 to 94°]", "V": "4 O (1 at 1.63 and 3 at 1.74 Å) [VO₄ tetrahedron]", "O1": "1 V at 1.63 Å and 3 Eu at 3.21 Å", "O2": "2 Nb at 1.89 Å (180° apart)", "O3": "1 V at 1.74 Å, 1 Nb at 2.07 Å (V–O–Nb 155°) and 1 Eu at 2.55 Å"}, "shortest_distances_of_other_pairs_Å": {"Eu–Nb": 3.42, "Eu–V": 3.54, "Nb–V": 3.72, "Nb–Nb": 3.79}, "lowest_mixture_of_other_formulas": [{"formula": "NbVO5", "space_group": "Pnma", "share_of_atoms": 0.461, "formation_energy_eV_per_atom": -2.718, "structure_is_from": "the Materials Project"}, {"formula": "EuNb2O6", "space_group": "Pnma", "share_of_atoms": 0.266, "formation_energy_eV_per_atom": -3.135, "structure_is_by_analogy": true}, {"formula": "EuVO4", "space_group": "I4_1/amd", "share_of_atoms": 0.197, "formation_energy_eV_per_atom": -2.981, "structure_is_from": "the Materials Project"}, {"formula": "V8O15", "space_group": "P-1", "share_of_atoms": 0.076, "formation_energy_eV_per_atom": -2.656, "structure_is_from": "the Materials Project"}], "energy_above_that_mixture_meV_per_atom": 19}, "notes_on_the_results": {"notes": ["Through its 12 O, Eu shares faces with 2 Nb, and edges with 6 Eu and 6 V. Through its 6 O, Nb shares a face with 1 Eu, and corners with 3 Nb (Nb–O–Nb 180°) and 3 V. Through its 4 O, V shares edges with 3 Eu, and corners with 3 Nb.", "The formation energy is relative to distorted bcc Eu (antiferromagnetic in r²SCAN), bcc Nb, bcc V and O₂ molecules.", "The relaxed crystal is itself among the listed phases, one built by analogy with a form of BaNb₂V₂O₁₁.", "The magnetic order is undecided, since the lowest states are too close to rank with confidence.", "It has no gap, as the valence and conduction bands overlap, by at least 0.18 eV. r²SCAN puts europium's filled 4f states too high, which often closes a gap, and then makes its magnetic order unreliable. In that functional the crystal's electrons nearly fill whole bands, so the real one may well be a semiconductor."]}, "run_times": {"relaxation_and_ground_state": ["The learned potential PET-OMat, first guess at the structure, which DFT may not use (16 atoms): 14 s on 4 vCPUs (AMD EPYC).", "r²SCAN single point, 7 runs (16 atoms, spin-polarised): from 23 s to 2.6 min (both of those: 108 k-points, light settings) on 4 vCPUs, summing to 11 min.", "r²SCAN single point, 6 runs (spin-polarised): from 23 s (16 atoms, 200 k-points, light settings) to 4.0 min (32 atoms, 98 k-points, light settings) on 16 vCPUs (Intel Xeon), summing to 9.4 min.", "r²SCAN relaxation (16 atoms, 196 k-points, spin-polarised, 6 steps): 3.4 min on 16 vCPUs (Intel Xeon).", "r²SCAN single point, 19 runs (spin-polarised): from 10 s (16 atoms, 108 k-points, light settings) to 86 s (32 atoms, 200 k-points) on 16 vCPUs (Intel Xeon), summing to 9.1 min.", "r²SCAN relaxation, 2 runs (16 atoms, spin-polarised): 46 s (196 k-points, 8 steps) and 57 s (405 k-points, 2 steps) on 16 vCPUs (Intel Xeon).", "r²SCAN single point with band energies, 2 runs (16 atoms, 405 k-points, spin-polarised): 34 s (bands at 10 k-points) and 1.9 min (bands at 242 k-points) on 16 vCPUs (Intel Xeon).", "Together these used 7.7 vCPU-hours."]}}